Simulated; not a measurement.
{"formula": "AgZnF3", "space_group": "R-3", "property": "pair of antisites", "of": {"defect": "Ag and Zn on each other's sites", "charge": 0}, "method": {"name": "r²SCAN supercell, relaxed in a fixed cell", "program": "dft", "known_error": "It wasn't checked against measurement; in our tests larger cells changed it by up to 0.52 eV, and may change it by more where the two atoms aren't neighbours or leave their sites."}, "notes": ["Two nearby atoms of unlike elements, from among Ag and Zn, were exchanged in a supercell of 80 atoms that repeats every 10.8 Å, and all atoms were relaxed in the fixed cell.", "Only the neutral defect was calculated, though in a crystal with a gap a charged one may cost less.", "The remaining notes are on the crystal's structure and ground state.", "r²SCAN puts Cu's and Ag's filled d levels too high, so such a compound's gap is typically 1 to 2 eV too narrow, and can close."], "values": {"energy_to_exchange_two_nearby_atoms_eV": 1.2}, "structure": {"cell": {"a": 5.384, "c": 16.433}, "sites": [["Ag", "6c", 0, 0, 0.1438], ["Zn", "6c", 0, 0, 0.3402], ["F", "18f", 0.01, 0.3873, 0.9305]], "relaxed_in": "r²SCAN", "starting_structure": "a calculated one from the Alexandria database"}, "ground_state": {"method": "r²SCAN", "program": "dft", "energy_above_hull_meV_per_atom": 27, "magnetic_order": "none"}, "notes_on_the_results": {"notes": ["The pair is Ag–Zn (3.23 Å), whose exchange takes 1.20 eV.", "The mean distance to the atoms that were nearest to each site goes from 2.48 to 2.10 Å with Zn on Ag's site (6 F) and from 2.03 to 2.42 Å with Ag on Zn's site (6 F, which end at 2.31 to 2.54 Å). The distances that shorten by 0.4 Å or more, to under 3.6 Å, are 3 F–Zn from 2.56 to 2.11 Å, 3 Ag–F from 3.54 to 2.89 Å, 3 F–F from 3.63 to 2.79 Å, 3 F–F from 3.57 to 2.99 Å, 3 F–F from 3.63 to 3.21 Å and 3 F–F from 3.79 to 3.33 Å. In all, 3 F move by 0.8 Å.", "The crystal's gap in r²SCAN is 1.82 eV, and the swap leaves no level deep in it, and no free electrons or holes. Its filled levels lie up to about 0.2 eV above the valence band.", "A learned potential (PET-OMat) gave DFT its first guess, and found no other low minimum by pushing the atoms around this pair, leaving aside any in which it goes back.", "The remaining notes are on the crystal's structure and ground state.", "The crystal lies 27 meV per atom above another structure of this formula, one built by analogy in space group R-3c."]}, "run_times": {"this_property": ["The learned potential PET-OMat, relaxations of a supercell with an antisite pair (80 atoms, 1 defect position): 45 s on 16 vCPUs (Intel Xeon).", "r²SCAN relaxation in a fixed cell, 2 runs (80 atoms, 9 k-points, 6 steps): 36 to 44 s each on 16 vCPUs (AMD EPYC).", "r²SCAN single point, 3 runs (80 atoms): from 35 s (9 k-points, spin-polarised) to 37 s (16 k-points) on 16 vCPUs (AMD EPYC), summing to 1.8 min.", "r²SCAN single point, 2 runs (10 atoms): 5 s (72 k-points) and 6 s (128 k-points) on 4 vCPUs (AMD EPYC).", "Together these used 63 vCPU-minutes.", "Its runs, timed or not, include those on the perfect crystal."]}}